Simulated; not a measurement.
{"property": "adsorption energy", "adsorbate": "SiHMe(OEt)2", "adsorbate_name": "diethoxy(methyl)silane", "adsorbate_formula": "C5H14O2Si", "surface": "α-cristobalite SiO₂(101) with 4.9 single silanols per nm²", "series": ["Adsorption of SiHMe(OEt)2 on the metals, nitrides and oxides that meet in selective deposition, changing the surface"], "definition": "The energy of the slab with one adsorbate, less those of the relaxed clean slab and the free adsorbate, so that a negative one means binding. It has no zero-point, thermal or spin–orbit term.", "method": "Plane-wave PAW DFT, with a dipole correction and Gaussian smearing of 0.01 eV, extrapolated to none. r²SCAN+rVV10 relaxed the slabs at a cutoff of 570 eV with the Γ point. rev-vdW-DF2, RPBE-D3, HSE06-D3 and ωB97M-V are self-consistent single points on those structures, at 510 eV (570 for ωB97M-V). D3 is the dftd3 library's, with zero damping for RPBE and Becke–Johnson damping for HSE06. The free adsorbate is in a box, at Γ, relaxed from a conformer that the learned potential OrbMol chose. The DFT code's cutoffs are the middle of a smooth edge, and its single points have its search for lower electronic states. The slab's runs have no spin, and that with the adsorbate was tested for a magnetic state.", "slab": "The slab was cut from the bulk crystal, with two sheets of tetrahedra. Its lowest layers are held at the bulk's places, and their cut bonds are capped with H. Its top was annealed with the learned potential PET-MAD-S 1.6, and r²SCAN+rVV10 then chose among several forms. Its cell has 64 O, 32 Si and 16 H, and one adsorbate on one side, which is 0.61 per nm².", "search": "The learned potential PET-MAD with D3 and another learned potential proposed poses from 240 starts and 48 further moves. DFT took a few steps in 10 trials, and went on to relax 3. The search was for the whole molecule, and didn't look for its reactions, whose products may lie much lower. Starts were put in contact, so a barrier may lie between the gas and a structure here.", "known_errors": "Against 14 measured energies of small molecules on hydroxylated silica, r²SCAN+rVV10 failed our check. It missed them by 0.51 eV on average (95% of their mean), mostly binding too strongly, and changes between like cases by 0.30 eV (326%). The other methods' errors in the energies were 83% in rev-vdW-DF2, 78% in RPBE-D3, 101% in HSE06-D3 and 93% in ωB97M-V. All but one of those cases set a powder against the best site of a small patch of glass, which has deep hollows and strained Si. They leave out additions across a Si–O bond, by a rule made after the first results. On quartz, the one crystal, r²SCAN+rVV10's error was 5%. None of those adsorbates had Si. In 76 adsorptions of molecules on silicon and, less often, its oxide and nitride, mostly weak ones, the mean differences from our values corrected to CCSD(T) were 8% (0.05 eV) for r²SCAN+rVV10, 10% for rev-vdW-DF2, 12% for ωB97M-V, 15% for RPBE-D3 and 17% for HSE06-D3. In 70 random cases, two searches that were at least as thorough as this one differed by over 0.05 eV in five (by up to 1.2 eV, or about 50%), and in a sixth only one of them found a minimum with the molecule whole. So a lower structure is missed in a few per cent or more. In 25 cases, 1.3 to 2 times the area moved the energy by 0.02 eV on average (1%), and 0.19 at most. In 27 cases on nine crystalline faces, a slab half as thick again moved it by 0.01 eV on average (1%) and 0.08 at most, but on rutile TiO₂(110) the thickness moved it by up to 0.3 eV (12%).", "adsorption_energy_eV": {"r²SCAN+rVV10": -1.05, "rev-vdW-DF2": -0.99, "RPBE-D3": -0.98, "HSE06-D3": -1.14, "ωB97M-V": -1.06}, "agreement": "The 5 functionals agree on the sign. They span 0.16 eV, or 15% of r²SCAN+rVV10's value.", "log10_of_the_desorption_rate_per_s": {"about": "Only an estimate, which takes the binding energy for the barrier. Its prefactor of 1e16 per second is assumed, and could be off by two or three powers of ten. Each 0.1 eV of error in the energy is about another, and r²SCAN+rVV10 mostly binds too strongly, so the true rate is probably higher, and may lie outside the range. A reaction may come first.", "150 °C": {"r²SCAN+rVV10": 3, "range_over_the_functionals": [2, 4]}, "300 °C": {"r²SCAN+rVV10": 7, "range_over_the_functionals": [6, 7]}}, "in_r²SCAN+rVV10": {"geometry": {"about": "A bond here is a distance within 0.4 Å of the sum of two covalent radii, or 0.3 Å with H.", "binding": "No atom of it is within bonding distance of the surface. It accepts 2 hydrogen bonds.", "hydrogen_bonds_ang": [{"surface O–H···O": 1.76}, {"surface O–H···O": 1.8}], "height_of_its_lowest_O_over_the_outermost_O_ang": 1.51, "its_most_changed_bonds_free_and_adsorbed_ang": {"C–O": [[1.426, 1.447], [1.427, 1.447]], "Si–C": [[1.85, 1.837]], "Si–O": [[1.641, 1.653], [1.641, 1.652]]}, "largest_move_in_the_slab_but_for_H_ang": {"O": 0.32}, "shortest_distance_to_its_periodic_images_ang": 5.77}, "parts_of_the_energy_eV": {"straining_the_slab": 0.19, "straining_the_adsorbate": 0.04, "between_its_periodic_images_without_the_slab": 0.0, "joining_the_two_in_those_shapes": -1.28}, "rVV10's_term_within_the_whole_eV": -0.38, "bader_charges_e": {"net_on_the_adsorbate's_atoms": 0.06, "at_its_closest_bonds_before_and_after": {"surface H (which had bonds to 1 O)": [0.62, 0.65], "adsorbate O (which had bonds to 1 C and 1 Si)": [-1.42, -1.41]}}, "dipole_of_the_free_adsorbate_debye": 1.07, "shift_of_the_vacuum_level_on_adsorption_eV": -0.58, "other_relaxed_structures": [{"binding": "No atom of it is within bonding distance of the surface. It accepts 2 hydrogen bonds.", "energy_from_the_same_zero_eV": -0.95}], "structure": {"about": "In Å, from the slab's nearest atom, with z along the outward normal.", "cell_ang": [[12.857, 0.0, 0.0], [-2.052, 12.692, 0.0], [0.0, 0.0, 32.0]], "adsorbate": ["Si 2.36 1.23 1.54", "H 2.61 1.11 3.01", "C 1.64 2.83 1.02", "H 2.31 3.66 1.27", "H 0.68 3.01 1.51", "H 1.47 2.86 -0.06", "C 6.14 0.34 0.94", "C 4.69 -0.05 1.12", "O 3.83 1.07 0.80", "H 6.78 -0.51 1.18", "H 6.40 1.17 1.59", "H 6.34 0.62 -0.09", "H 4.42 -0.88 0.46", "H 4.50 -0.36 2.15", "C 0.10 -1.90 2.01", "C 1.46 -1.32 1.71", "O 1.33 0.01 1.15", "H -0.50 -1.98 1.10", "H -0.43 -1.27 2.73", "H 0.21 -2.90 2.43", "H 2.07 -1.26 2.63", "H 2.01 -1.94 0.99"], "nearest_atoms_of_the_slab": ["H 0.00 0.00 0.00", "H 4.53 2.27 -0.34", "O 2.97 -3.37 -0.74", "O 0.83 1.60 -2.08", "O 5.66 0.72 -2.57", "H 0.53 -3.54 -0.72", "H 8.45 2.07 -0.65", "O 4.54 -1.65 -2.07", "O -0.73 -0.01 -0.65", "O -0.38 -3.68 -1.03", "O 4.85 2.82 -1.08", "O 8.82 -0.38 -1.07", "O 2.02 3.89 -2.69", "H 2.34 5.93 -0.79", "Si 1.86 2.33 -3.09", "H 3.24 -4.29 -0.66", "Si 4.81 2.10 -2.54", "O 1.42 5.95 -1.10", "O 8.59 3.03 -0.67", "Si 5.58 -0.83 -3.01", "Si 3.27 -2.64 -2.17", "O 7.06 -1.43 -2.77", "Si 1.18 5.27 -2.57", "H 9.72 -0.38 -0.72", "O 1.96 -1.77 -2.51", "Si -0.45 0.60 -2.12", "H 4.97 5.27 -0.61", "O 3.31 1.65 -2.97"]}}, "orbital_levels_from_the_vacuum_eV": {"about": "A thin slab's edges differ from a thick crystal's, and may be those of either face. An empty level within 1.2 eV of the vacuum is left out.", "r²SCAN+rVV10": {"clean_slab_over_the_whole_zone": {"highest_filled": -8.31, "lowest_empty": -1.59}, "free_adsorbate": {"highest_filled": -6.74}, "with_the_adsorbate_on_the_mesh": {"highest_filled": -7.24, "shares_of_those_on_the_adsorbate": [0.96]}}, "HSE06": {"clean_slab_over_the_whole_zone": {"highest_filled": -9.17, "lowest_empty": -1.4}, "free_adsorbate": {"highest_filled": -7.57}, "with_the_adsorbate_on_the_mesh": {"highest_filled": -8.06, "shares_of_those_on_the_adsorbate": [0.97]}}}, "runs_below": "They are those on the slab with its adsorbate, and any that ran out of memory. The references' had like inputs, and are left out with their warnings. The first steps were stopped after six on purpose, which the DFT code can call a failure.", "run_times": ["run in the DFT code that needed more memory, 3 runs: 40 to 187 s each on 8 vCPUs (AMD EPYC).", "relaxations with a learned potential, and not DFT (134 atoms): 36 s on one shared H100.", "search for poses with the learned potential PET-MAD-S 1.6.0 and D3 (134 atoms): 1,415 s on 16 vCPUs (Intel Xeon).", "r²SCAN+rVV10 first steps from several poses in the DFT code, 3 runs (134 atoms): 272 to 1,297 s each on 8 vCPUs (AMD EPYC, Intel Xeon).", "r²SCAN+rVV10 relaxation, 3 runs (134 atoms): 88 to 860 s each on 8 vCPUs (AMD EPYC, Intel Xeon).", "r²SCAN+rVV10 single point, 2 runs (134 atoms): 97 to 137 s each on 16 vCPUs (AMD EPYC).", "rev-vdW-DF2 and RPBE single points (134 atoms): 67 s on 8 vCPUs (AMD EPYC).", "HSE06 single point (134 atoms): 16 s on one H200.", "ωB97M-V single point (134 atoms): 20 s on one H200."]}